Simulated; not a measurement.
{"formula": "RbTlMgI4", "space_group": "P2_1/m", "property": "relaxed structure and formation energy", "method": {"name": "r²SCAN+rVV10", "program": "our DFT code"}, "notes": ["A learned potential took the relaxation's first steps, and DFT finished it. No distortion of lower symmetry was looked for, except any that an order of spins or orbitals brings, so the crystal may be unstable against one.", "The values with spin–orbit coupling rest on a further run, with no atom moved. All the others leave it out. In our tests on six compounds, our DFT code and VASP differed by 0.01 eV per atom on average in the coupling's effect on the formation energy.", "The hull is built from a list of measured and predicted phases of these elements, in the same method. Most of those were relaxed by a learned potential and then loosely by DFT, which in a few left the potential's cell as it was.", "Without spin–orbit coupling, which lowers free atoms of Tl, Pb, Bi and Po, the cohesive energy is too high.", "A label such as I1 counts that element's sites, in the structure's order.", "The formation energy is relative to bcc Rb, hcp Tl, hcp Mg and solid I₂.", "Our list of phases has no other structure of this formula, so none was compared.", "Without spin–orbit coupling, the gap in r²SCAN+rVV10 of a halide of Tl or Pb is typically about 10% too narrow.", "With spin–orbit coupling a gap in r²SCAN+rVV10 is usually too narrow, so it needn't be nearer the real one than the gap without."], "values": {"formation_energy_eV_per_atom": -1.203, "energy_above_hull_meV_per_atom": 27, "cohesive_energy_eV_per_atom": 2.75, "band_gap_eV": 4.03, "gap_is_direct": false, "least_direct_gap_eV": 4.18, "density_g_per_cm3": 4.6, "volume_Å3_per_atom": 42.38, "magnetic_order": "none", "formation_energy_with_spin_orbit_eV_per_atom": -1.165, "band_gap_with_spin_orbit_eV": 3.49, "least_direct_gap_with_spin_orbit_eV": 3.53, "dimensions_of_bonding": 3, "is_polar": false, "nearest_neighbours_Å": {"Mg–I": 2.7, "Tl–I": 3.5, "Rb–I": 3.59}, "neighbours": {"Rb": "8 I (6 at 3.59 to 3.73 and 2 at 4.22 Å) [1 more I at 5.00 Å]", "Tl": "6 I at 3.50 to 3.59 Å [TlI₆ trigonal prism; 2 more I at 4.28 Å]", "Mg": "4 I (1 at 2.70, 1 at 2.71 and 2 at 2.72 Å) [MgI₄ tetrahedron, angles 100 to 115°]", "I1": "1 Mg at 2.71 Å, 1 Tl at 3.54 Å and 3 Rb (1 at 3.63 and 2 at 4.22 Å)", "I2": "1 Mg at 2.70 Å, 1 Tl at 3.50 Å and 1 Rb at 3.59 Å", "I3": "1 Mg at 2.72 Å, 2 Tl at 3.57 and 3.59 Å and 2 Rb at 3.72 and 3.73 Å"}, "lowest_mixture_of_other_formulas": [{"formula": "RbMgI3", "space_group": "Pnma", "share_of_atoms": 0.536, "formation_energy_eV_per_atom": -1.433, "structure_is_from": "Alexandria"}, {"formula": "Tl4MgI6", "space_group": "P4/mnc", "share_of_atoms": 0.393, "formation_energy_eV_per_atom": -0.868, "structure_is_by_analogy": true}, {"formula": "RbI", "space_group": "Fm-3m", "share_of_atoms": 0.071, "formation_energy_eV_per_atom": -1.71, "structure_is_from": "the Materials Project"}], "energy_above_that_mixture_meV_per_atom": 27}, "structure": {"cell": {"a": 7.868, "b": 8.079, "c": 9.804, "beta": 107.85}, "sites": [["Rb", "2e", 0.2476, 0.25, 0.437], ["Tl", "2e", 0.2732, 0.25, 0.9468], ["Mg", "2e", 0.7209, 0.25, 0.8102], ["I", "2e", 0.9146, 0.25, 0.624], ["I", "2e", 0.9168, 0.25, 0.09], ["I", "4f", 0.5124, 0.0081, 0.2489]], "relaxed_in": "r²SCAN+rVV10", "before_relaxation": {"source": "a calculated one from the Alexandria database", "space_group": "P2_1/m", "cell": {"a": 8.155, "b": 8.415, "c": 10.022, "beta": 107.61}, "sites": [["Rb", "2e", 0.2487, 0.25, 0.4396], ["Tl", "2e", 0.273, 0.25, 0.9483], ["Mg", "2e", 0.7285, 0.25, 0.8131], ["I", "2e", 0.922, 0.25, 0.6323], ["I", "2e", 0.9283, 0.25, 0.0856], ["I", "4f", 0.4963, 0.0028, 0.2439]]}}, "notes_on_the_results": {"notes": ["Through its 6 I, Tl shares edges with 2 Tl and 2 Mg, and corners with 2 Mg. Through its 4 I, Mg shares edges with 2 Tl, and corners with 2 Tl. That count leaves out Rb.", "No moments survive from a start with parallel spins.", "The band gap is indirect, from a point near k = (0, 0.25, 0.5) to a point near k = (0.42, 0, −0.14). The least direct gap lies at a point near k = (0.44, 0.36, 0.01). Here k is in the reciprocal axes of the conventional cell."], "on_the_method": {"known_error": "On compounds with a large volume per atom in our tests, it missed measured formation enthalpies by 0.06 eV per atom and volumes by 1.7% on average. Its competing phases and elements may have used any of our builds. Put on one zero, their energies agreed within 0.13 meV per atom in nine of ten, but about one magnetic run in fifty ended in another state."}}, "run_times": {"relaxation_and_ground_state": ["The learned potential PET-MAD, first guess at the structure, which DFT may not use (14 atoms): 7 s on 4 vCPUs (AMD EPYC).", "Our DFT code, r²SCAN+rVV10 single point (14 atoms, 3×3×3 k-mesh, spin-polarised): 7 s on 16 vCPUs (Intel Xeon).", "Our DFT code, r²SCAN+rVV10 single point (14 atoms, 12 k-points): 16 s on 4 vCPUs (Intel Xeon).", "Our DFT code, r²SCAN+rVV10 relaxation, 2 runs (14 atoms): 16 s (3×3×3 k-mesh, 7 steps) and 17 s (72 k-points, 2 steps) on 16 vCPUs (Intel Xeon).", "Our DFT code, r²SCAN+rVV10 single point with band energies, 3 runs (14 atoms, 3×3×3 k-mesh): from 6 s (bands at 25 k-points) to 20 s (bands at 70 k-points) on 16 vCPUs, summing to 40 s.", "Our DFT code, r²SCAN+rVV10+SOC single point with band energies, 2 runs (14 atoms, 12 k-points): 18 s (bands at 16 k-points) and 26 s (with a search for the band edges over many further k-points) on 16 vCPUs (Intel Xeon).", "Together these used 35 vCPU-minutes."]}}